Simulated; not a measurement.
{"formula": "PbTiO3", "space_group": "C2/m", "property": "orbital make-up of the electronic states", "method": {"name": "r²SCAN+rVV10, with Löwdin's projections of the states", "program": "our DFT code", "known_error": "In our tests on 61 crystals, our DFT code and VASP agreed within 0.05 eV on a centre and 1 point on a share nine times in ten, but another choice of orbitals often changes a share by 10 to 60% of itself, and typically moves a centre by 0.1 eV, or by 0.3 for an early metal's d and 0.7 for a metal's p."}, "notes": ["Our DFT code projects the states on free atoms' orbitals, made orthogonal by Löwdin's method, and our own script averages over energy, so counts and shares are approximate.", "A shell's centre is the mean energy of the middle 80% of its filled states, over all its element's atoms, and its marks are the means around their 10% and 90% points. Its count includes its share of the bonds, so a formally empty shell has one too.", "What a shell has below the lowest energy that is counted, as in the 2s bands of N, O and F, is left out, so its count can be short.", "Energies are from the valence-band top, and states are counted down to −12 eV, or −17 for Pb 6s. A shell may have gaps between its marks, so its centre is a mean and needn't be a level. Weight in a distant band can pull a mark far out, and the centre too.", "The shares of the highest filled and the lowest empty state are means over any states that are degenerate with them. Those within 0.3 eV can differ, since a flatter band nearby can outweigh that state.", "The rest of the states lies in shells that aren't named, such as most elements' outer s, or in no orbital, as between the atoms. Most metals' empty p shells aren't projected on, so their neighbours' counts and shares take in part of that weight.", "These states are calculated without spin–orbit coupling, which would split Pb 6p.", "The remaining notes are on the crystal's structure and ground state.", "The gap in r²SCAN+rVV10 is typically 20 to 30% too narrow, by our tests.", "With spin–orbit coupling a gap in r²SCAN+rVV10 is usually too narrow, so it needn't be nearer the real one than the gap without."], "caution": "The crystal's structure or ground state is in some doubt; see the notes after the results.", "structure": {"cell": {"a": 13.929, "b": 3.514, "c": 6.817, "beta": 113.31}, "sites": [["Pb", "4i", 0.1072, 0, 0.308], ["Ti", "4i", 0.3415, 0, 0.1669], ["O", "4i", 0.1814, 0, 0.9575], ["O", "4i", 0.3224, 0, 0.4108], ["O", "4i", 0.4804, 0, 0.2355]], "relaxed_in": "r²SCAN+rVV10", "starting_structure": "a calculated one from the Alexandria database"}, "values": {"filled_shells": {"Pb 6s": {"electrons_per_atom": 1.8, "centre_eV": -5.6, "lower_mark_eV": -7.2, "upper_mark_eV": -0.4}, "Pb 6p": {"electrons_per_atom": 0.9, "centre_eV": -3.1, "lower_mark_eV": -4.8, "upper_mark_eV": -1.2}, "Ti 3d": {"electrons_per_atom": 2.0, "centre_eV": -3.23, "lower_mark_eV": -4.7, "upper_mark_eV": -1.3}, "O 2p": {"electrons_per_atom": 4.9, "centre_eV": -2.56, "lower_mark_eV": -4.6, "upper_mark_eV": -0.8}}, "shares_within_0.3_eV_of_the_valence_band_top_percent": {"O 2p": 70, "Pb 6s": 19, "Ti 3d": 6, "Pb 6p": 4, "the rest": 2}, "shares_within_0.3_eV_of_the_conduction_band_bottom_percent": {"Pb 6p": 50, "Ti 3d": 26, "O 2p": 7, "Pb 6s": 1, "the rest": 16}, "shares_of_the_highest_filled_state_percent": {"O 2p": 67, "Pb 6s": 22, "Ti 3d": 6, "Pb 6p": 3, "the rest": 2}, "shares_of_the_lowest_empty_state_percent": {"Pb 6p": 66, "O 2p": 8, "Ti 3d": 3, "the rest": 23}}, "ground_state": {"method": "r²SCAN+rVV10", "program": "our DFT code", "energy_above_hull_meV_per_atom": 127, "magnetic_order": "none"}, "notes_on_the_results": {"notes": ["The remaining notes are on the crystal's structure and ground state.", "The crystal lies 127 meV per atom above another structure of this formula, a measured one (COD 2107521) in space group P4mm."]}, "run_times": {"this_property": ["Our DFT code, r²SCAN+rVV10 single point with density of states (10 atoms, 256 k-points, 2,304-point k-mesh for the density of states): 42 s on 16 vCPUs (Intel Xeon)."]}}